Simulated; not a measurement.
{"formula": "Pt2PdGa", "space_group": "Fmmm", "property": "Bader charges", "method": {"name": "r²SCAN, with Bader's analysis of the density", "program": "our DFT code", "known_error": "In our tests on over 100 crystals, our DFT code's and VASP's mean charges of an element differed by 0.01 e in the median, and by about 0.3 e at most, in perchlorates, where our DFT code's match a calculation with all the electrons."}, "notes": ["A Bader charge is not an oxidation state: in a salt it's usually smaller, and in an alloy it also counts how the atoms share the space.", "Our own script averages the atoms' charges, and gives any maximum of the density on a bond between two like atoms of a non-metal or metalloid to those atoms.", "Electrons between the atoms, as in an electride, count as an atom's unless the density has a maximum there.", "The values leave out spin–orbit coupling."], "structure": {"cell": {"a": 7.638, "b": 7.8, "c": 7.992}, "sites": [["Pt", "8f", 0.25, 0.25, 0.25], ["Pt", "8h", 0, 0.2034, 0], ["Pd", "8g", 0.3014, 0, 0], ["Ga", "8i", 0, 0, 0.2464]], "relaxed_in": "r²SCAN", "starting_structure": "a calculated one from the Alexandria database"}, "values": {"mean_charges_e": {"Pt": -0.42, "Pd": -0.08, "Ga": 0.92}, "mean_basin_volumes_Å3": {"Pt": 17.3, "Pd": 14.6, "Ga": 10.3}}, "ground_state": {"method": "r²SCAN", "program": "our DFT code", "energy_above_hull_meV_per_atom": 2, "magnetic_order": "none"}, "run_times": {"this_property": ["Our DFT code, r²SCAN single point with Bader charges (8 atoms, 9×9×9 k-mesh): 19 s on 4 vCPUs (AMD EPYC)."]}}